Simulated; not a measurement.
{"formula": "CaTi4Te8", "space_group": "R-3m", "property": "magnetic moments under pressure", "method": {"name": "r²SCAN+rVV10, from cells of slightly less and more volume with the shape and atoms relaxed, at 0 K", "program": "dft", "known_error": "In our tests of r²SCAN on three strongly magnetic metals, the net moment's fall with pressure was within 12% of the measured one in two of them, but three times too small in YFe₂, and in 29 crystals whose d ln m/d ln V was 1 or more, another meta-GGA found no magnetic order in half, and typically differed by a factor of two in the rest."}, "notes": ["The values leave out spin–orbit coupling.", "The remaining notes are on the crystal's structure and ground state.", "r²SCAN+rVV10 can give a metal moments that are too large, or that the real one lacks, and can choose the wrong order."], "caution": "The crystal's structure or ground state is in some doubt; see the notes after the results.", "values": {"log_moment_slope_with_log_volume": 0.63, "hydrostatic_bulk_modulus_GPa": 29.5}, "structure": {"cell": {"a": 7.739, "c": 22.229}, "sites": [["Ca", "3a", 0, 0, 0], ["Ti", "3b", 0, 0, 0.5], ["Ti", "9d", 0.5, 0, 0.5], ["Te", "6c", 0, 0, 0.2419], ["Te", "18h", 0.1632, 0.8368, 0.5752]], "relaxed_in": "r²SCAN+rVV10", "starting_structure": "a guess, made by putting other elements into another crystal's structure, and relaxing or resizing it with learned potentials"}, "ground_state": {"method": "r²SCAN+rVV10", "program": "dft", "energy_above_hull_meV_per_atom": 56, "magnetic_order": "antiferromagnetic", "kind_of_order_is_decided_in_this_method": false}, "notes_on_the_results": {"notes": ["With 2% less and more volume (steps of 0.02 in ln V), and the shape and atoms relaxed, in the same magnetic order, the pressure changes by +0.62 and −0.56 GPa, which is a bulk modulus of 29.5 GPa. Each 1% of volume changes a by 0.18% and c by 0.64%.", "The integral of the spin density's size, which is 0.26 μB per atom, changes by −1.27% when squeezed and by +1.23% when stretched, so d ln m/d ln V is 0.63.", "The remaining notes are on the crystal's structure and ground state.", "The magnetic order is undecided, since the lowest states are too close to rank with confidence."]}, "run_times": {"this_property": ["r²SCAN+rVV10 relaxation in a fixed cell, 5 runs (26 atoms, 196 k-points, spin-polarised): from 61 s (1 step) to 2.3 min (3 steps) on 16 vCPUs, summing to 7.7 min."]}}